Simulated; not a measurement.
{"formula": "La4IrAu", "space_group": "P2_1/m", "property": "electric field gradients and quadrupole couplings", "method": {"name": "r²SCAN", "program": "our DFT code", "known_error": "In our tests on 74 crystals, 83 quadrupole couplings of various elements lay typically 10% from the measured ones, and within 25% four times in five, though small ones can be far off."}, "notes": ["The gradients are for atoms at rest. Vzz is the tensor's principal value of largest size. A coupling is the size of eQVzz/h, for the isotope's tabulated quadrupole moment Q (Stone, IAEA, INDC(NDS)-0833, 2021). A site's number counts its element's sites in the structure's order. The gradients are calculated with harder PAW data than usual, which can change the gradients at elements other than Au by about a tenth.", "Spin–orbit coupling is left out, which can move the gradients at and beside Ir and Au. In our tests it moved some heavy elements' by next to nothing, and Bi's in Bi₂Se₃ by over half.", "The gradient at Ir is less sure than the known error says. In our repeats of gradients over 0.3 × 10²¹ V/m² that passed our other checks, our DFT code's and VASP's sizes differed by over a quarter at 17 of 48 sites of Ni and 12 of 44 of Ir, against 4% of all others.", "At La1, La2, La3 and Ir, a coarser mesh of k-points may change the gradient by up to a quarter, or by 0.04 × 10²¹ V/m² where it is small."], "values": {"sites": {"La1": {"Vzz_1e21_V_per_m2": 6.84, "asymmetry": 0.68, "isotope": "139La", "quadrupole_coupling_size_MHz": 34.1, "highest_NQR_line_MHz": 6.94}, "La2": {"Vzz_1e21_V_per_m2": 6.65, "asymmetry": 0.02, "isotope": "139La", "quadrupole_coupling_size_MHz": 33.1, "highest_NQR_line_MHz": 7.09}, "La3": {"Vzz_1e21_V_per_m2": 15.9, "asymmetry": 0.07, "isotope": "139La", "quadrupole_coupling_size_MHz": 79.4, "highest_NQR_line_MHz": 17.0}}}, "structure": {"cell": {"a": 6.595, "b": 7.188, "c": 8.194, "beta": 108.79}, "sites": [["La", "2e", 0.0669, 0.25, 0.406], ["La", "2e", 0.068, 0.25, 0.877], ["La", "4f", 0.4891, 0.0042, 0.2655], ["Ir", "2e", 0.7439, 0.25, 0.5619], ["Au", "2e", 0.7236, 0.25, 0.0574]], "relaxed_in": "r²SCAN", "starting_structure": "a calculated one from the Alexandria database"}, "ground_state": {"method": "r²SCAN", "program": "our DFT code", "energy_above_hull_meV_per_atom": 44, "magnetic_order": "none"}, "repeats": [{"of": "a calculation of field gradients", "report": ["Electric field gradients at Au, by VASP in r²SCAN, for the crystal at rest. Vzz is the tensor's principal value of largest size, in 10²¹ V/m², and η its asymmetry. C_Q is the size of eQVzz/h, for ¹⁹⁷Au, which has spin 3/2 and Q = +547 mb. Every atom is held where it was in our DFT code's calculation of the field gradients.", "Au: Vzz = +22.6 along c and η = 0.81, so ¹⁹⁷Au has C_Q = 299 MHz and its NQR line at 165 MHz.", "Vzz at other sites: La1 +6.78, La2 +6.77, La3 +15.7, Ir −31.2.", "Spin–orbit coupling is left out, which can move the gradients at and beside Ir and Au.", "In our tests in r²SCAN, gradients of over 10²¹ V/m² differed between the two codes by 2.5% in the median, and by 14% or more at one site in ten. At Au, our DFT code's come from harder PAW data than its usual ones.", "The number of sites follows from the structure, which the repeat holds, so it isn't checked."]}], "notes_on_the_results": {"notes": ["By Löwdin's projections, Au's d orbitals hold 9.56 electrons, and dxy + dx²−y² − (dxz + dyz)/2 − dz² is +0.03, with z along the axis of Vzz. These counts move charge from anions to cations, so they compare only between sites with like neighbours, and to about 0.03 electron. A positive imbalance makes Vzz more positive, but uneven p orbitals, which aren't counted, often outweigh it."]}, "run_times": {"this_property": ["Our DFT code, r²SCAN single point with electric field gradients, 2 runs (12 atoms, 800 eV cutoff): 64 s (252 k-points) and 2.2 min (528 k-points) on 16 vCPUs (AMD EPYC).", "Our DFT code, r²SCAN single point (12 atoms, 252 k-points): 41 s on 16 vCPUs (AMD EPYC).", "Together these used 63 vCPU-minutes."]}}